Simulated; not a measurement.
{"formula": "CoIn2GeO6", "space_group": "R3", "property": "infrared spectrum", "method": {"name": "r²SCAN+U (U = 2.3 eV on Co), from the harmonic vibrations at Γ and the Born charges, with those charges from Berry phases, and with the electronic permittivity in HSE06", "program": "dft", "known_error": "In our tests of r²SCAN on 200 measured infrared and Raman lines of 41 crystals, half of the frequencies were within 1.6% and nine in ten within 7%, soft ones worst, but no intensity was compared with a measurement; none of those tests was on a magnet."}, "notes": ["By symmetry, the optical modes are 9A + 9E, seen in both Raman and infrared spectra.", "Only a few kinds of bond are examined in naming a mode's motion, so it may also stretch others.", "The magnetic order has less symmetry than the atoms, and the modes are averaged over its domains, so any splitting that it causes is left out.", "The lines are at their harmonic, transverse frequencies. Stability away from Γ wasn't calculated. Intensities are areas, averaged over directions and for a mole of the formula as it's written. A relative one has the largest as 100. Brackets give the direction of the field that is absorbed. Only the main shares of the kinetic energy are given.", "The remaining notes are on the crystal's structure and ground state.", "In our tests on oxides, the gap in r²SCAN with a U missed measured ones by 0.5 eV on average, and was about as often too wide as too narrow.", "r²SCAN+U can choose the wrong magnetic order, or give one to a crystal that really has none."], "caution": "Some of these results are doubtful; see the notes after them.", "values": {"infrared_active_lines": 18, "strongest_line_cm-1": 453, "its_intensity_km_per_mol": 2750, "total_intensity_km_per_mol": 7001, "highest_polar_longitudinal_frequency_cm-1": 672, "lines": [{"frequency_cm-1": 132, "symmetry": "A (∥ c)", "relative_intensity": 1, "raman_active": true, "kinetic_energy": "In 64%, Co 19%"}, {"frequency_cm-1": 181, "symmetry": "E (⊥ c)", "relative_intensity": 0, "raman_active": true, "kinetic_energy": "In 87%"}, {"frequency_cm-1": 181, "symmetry": "A (∥ c)", "relative_intensity": 0, "raman_active": true, "kinetic_energy": "Co 50%, In 38%"}, {"frequency_cm-1": 210, "symmetry": "E (⊥ c)", "relative_intensity": 0, "raman_active": true, "kinetic_energy": "Co 56%, In 28%"}, {"frequency_cm-1": 225, "symmetry": "A (∥ c)", "relative_intensity": 28, "raman_active": true, "kinetic_energy": "O 43%, In 36%"}, {"frequency_cm-1": 257, "symmetry": "E (⊥ c)", "relative_intensity": 10, "raman_active": true, "kinetic_energy": "O 40%, Ge 25%, In 18%"}, {"frequency_cm-1": 292, "symmetry": "E (⊥ c)", "relative_intensity": 3, "raman_active": true, "kinetic_energy": "O 82%"}, {"frequency_cm-1": 337, "symmetry": "E (⊥ c)", "relative_intensity": 35, "raman_active": true, "kinetic_energy": "O 79%, Ge 20%"}, {"frequency_cm-1": 347, "symmetry": "A (∥ c)", "relative_intensity": 26, "raman_active": true, "kinetic_energy": "Ge 53%, O 36%"}, {"frequency_cm-1": 402, "symmetry": "E (⊥ c)", "relative_intensity": 16, "raman_active": true, "kinetic_energy": "O 91%"}, {"frequency_cm-1": 426, "symmetry": "A (∥ c)", "relative_intensity": 0, "raman_active": true, "kinetic_energy": "O 98%"}, {"frequency_cm-1": 453, "symmetry": "E (⊥ c)", "relative_intensity": 100, "raman_active": true, "kinetic_energy": "O 84%", "motion": "stretches Ge–O"}, {"frequency_cm-1": 470, "symmetry": "A (∥ c)", "relative_intensity": 16, "raman_active": true, "kinetic_energy": "O 97%"}, {"frequency_cm-1": 527, "symmetry": "A (∥ c)", "relative_intensity": 10, "raman_active": true, "kinetic_energy": "O 98%", "motion": "stretches Ge–O"}, {"frequency_cm-1": 531, "symmetry": "E (⊥ c)", "relative_intensity": 6, "raman_active": true, "kinetic_energy": "O 97%"}, {"frequency_cm-1": 617, "symmetry": "A (∥ c)", "relative_intensity": 0, "raman_active": true, "kinetic_energy": "O 100%"}, {"frequency_cm-1": 630, "symmetry": "E (⊥ c)", "relative_intensity": 0, "raman_active": true, "kinetic_energy": "O 98%"}, {"frequency_cm-1": 659, "symmetry": "A (∥ c)", "relative_intensity": 0, "raman_active": true, "kinetic_energy": "O 99%", "motion": "stretches Ge–O"}]}, "structure": {"cell": {"a": 5.272, "c": 13.888}, "sites": [["Co", "3a", 0, 0, 0], ["In", "3a", 0, 0, 0.2189], ["In", "3a", 0, 0, 0.7239], ["Ge", "3a", 0, 0, 0.5113], ["O", "9b", 0.0212, 0.7274, 0.6026], ["O", "9b", 0.0478, 0.3387, 0.1101]], "relaxed_in": "r²SCAN+U (U = 2.3 eV on Co)", "starting_structure": "a calculated one from the Alexandria database"}, "ground_state": {"method": "r²SCAN+U", "program": "dft", "energy_above_hull_meV_per_atom": 40, "magnetic_order": "antiferromagnetic"}, "notes_on_the_results": {"notes": ["The field's k-mesh was a little too coarse. So HSE06's response is corrected by half of the change that PBEsol+U shows from that mesh to a converged one, since HSE06's electronic permittivity changed by about that share in our tests. Uncorrected, the mean electronic permittivity is 4.11. In our tests HSE06's electronic permittivity was 5% below the measured one in MnO, and 7 to 25% below PBEsol+U's in four oxides.", "The Born charges, as means over directions and each element's atoms, are 2.30 for Co, 3.38 for In, 4.10 for Ge and −2.19 for O. A line's dipole needn't follow from the mean Born charges, since their principal values run from −2.78 to −1.63 for O."]}, "run_times": {"this_property": ["r²SCAN+U finite-difference Γ-point phonons with their ground state (20 atoms, 64 k-points, spin-polarised): 23 min on 16 vCPUs (Intel Xeon).", "r²SCAN+U single point with Berry-phase polarisation, 61 runs (20 atoms, 144 k-points, spin-polarised): 33 s to 1.8 min each on 16 vCPUs, summing to 65 min.", "HSE06 single point (20 atoms, 24 k-points, spin-polarised): 4.1 min on 16 vCPUs (Intel Xeon).", "HSE06 DFPT permittivity and Born charges with their ground state (20 atoms, 24 k-points, spin-polarised): 37 min on 32 vCPUs (Intel Xeon).", "PBEsol+U single point, 4 runs (20 atoms, spin-polarised): from 16 s (24 k-points, light settings) to 43 s (48 k-points) on 4 vCPUs (Intel Xeon), summing to 2.0 min.", "PBEsol+U single point (20 atoms, 168 k-points, spin-polarised): 36 s on 16 vCPUs (Intel Xeon).", "PBEsol+U search for the lowest filling of the orbitals, 2 runs (20 atoms, 12 k-points, spin-polarised, light settings): 13 to 21 s each on 4 vCPUs (Intel Xeon).", "PBEsol+U single point with band energies, 2 runs (20 atoms, 168 k-points, spin-polarised): 26 s (bands at 7 k-points) and 2.1 min (bands at 154 k-points) on 16 vCPUs (Intel Xeon).", "PBEsol+U DFPT permittivity and Born charges with their ground state (20 atoms, 24 k-points, spin-polarised): 3.4 min on 16 vCPUs (Intel Xeon).", "PBEsol+U DFPT permittivity and Born charges with their ground state (20 atoms, 96 k-points, 384-point k-mesh for the field's response in a reduced basis, spin-polarised): 10 min on 32 vCPUs (Intel Xeon).", "Together these used 52 vCPU-hours."]}}